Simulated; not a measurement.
{"formula": "C36H26Cl2N2O8", "space_group": "P-1", "property": "refractive index and optical absorption", "method": {"name": "r²SCAN+rVV10 by independent particles, moved to HSE06's gap, without excitons, local fields, phonons or spin–orbit coupling", "program": "dft", "known_error": "In our tests on three crystals of molecules or rare-gas atoms the refractive index was 6 to 9% too high, partly because their relaxed cells are denser than the measured ones."}, "notes": ["Local fields, which are strong in a molecule or a molecular ion, would lower the index most along its bonds, and can halve the birefringence, though they hardly changed a carbonate's.", "The onsets rest on HSE06's gap, which is too narrow in such crystals, and leave out excitons, which lower a real edge and so take back much of that error, or reverse it. In our two tests, that gap lay 0.3 and 0.4 eV above the measured edge of absorption.", "Coordinates of k are in the reciprocal axes of the conventional cell.", "The remaining notes are on the crystal's structure and ground state.", "In a crystal of molecules, the gap in r²SCAN+rVV10 was typically 35 to 45% narrower than by G₀W₀ in our tests."], "caution": "The crystal's structure or ground state is in some doubt; see the notes after the results.", "values": {"refractive_index_at_long_wavelengths": 1.9, "electronic_permittivity": 3.67, "refractive_index_at_589_nm": 2.03, "refractive_index_at_589_nm_by_polarisation": {"at 39° from a": 1.6, "at 50° from b": 1.97, "at 34° from c": 2.52}, "birefringence_at_long_wavelengths": 0.655, "birefringence_at_589_nm": 0.919, "abbe_number": 6.5, "onset_of_direct_absorption_at_1_per_μm_eV": 2.92, "onset_above_band_gap_eV": 0.14, "onset_of_direct_absorption_at_10_per_μm_eV": 2.97, "direct_absorption_at_589_nm_per_μm": 0, "efficiency_of_an_ideal_solar_cell_0.5_μm_thick_by_direct_absorption_percent": 5.5}, "structure": {"cell": {"a": 7.457, "b": 10.586, "c": 11.125, "alpha": 115.91, "beta": 91.58, "gamma": 110.35}, "sites": [["C", "2i", 0.0539, 0.068, 0.3041], ["C", "2i", -0.0055, 0.8644, 0.7657], ["C", "2i", 0.0508, 0.4351, 0.5761], ["C", "2i", 0.0804, 0.3539, 0.6531], ["C", "2i", 0.1424, 0.6109, 0.4844], ["C", "2i", 0.1382, 0.9541, 0.8875], ["C", "2i", 0.1982, 0.5498, 0.5601], ["C", "2i", 0.1721, 0.1741, 0.8604], ["C", "2i", 0.19, 0.8805, 0.9578], ["C", "2i", 0.2239, 0.1135, 0.9356], ["C", "2i", 0.2822, 0.731, 0.1153], ["C", "2i", 0.3136, 0.956, 0.0806], ["C", "2i", 0.3421, 0.6783, 0.1961], ["C", "2i", 0.3658, 0.8887, 0.1576], ["C", "2i", 0.4155, 0.6178, 0.6171], ["C", "2i", 0.4851, 0.7743, 0.3163], ["C", "2i", 0.5058, 0.9867, 0.2806], ["C", "2i", 0.4334, 0.0696, 0.6419], ["H", "2i", 0.0818, 0.2583, 0.2742], ["H", "2i", 0.0034, 0.1366, 0.688], ["H", "2i", 0.1657, 0.1325, 0.3968], ["H", "2i", 0.1207, 0.756, 0.9054], ["H", "2i", 0.1718, 0.6504, 0.0219], ["H", "2i", 0.255, 0.6986, 0.4716], ["H", "2i", 0.2356, 0.2943, 0.888], ["H", "2i", 0.3617, 0.5489, 0.7544], ["H", "2i", 0.333, 0.1905, 0.03], ["H", "2i", 0.3823, 0.0804, 0.131], ["H", "2i", 0.3213, -0.0087, 0.5491], ["H", "2i", 0.4314, 0.8916, 0.6861], ["H", "2i", 0.5281, 0.7271, 0.3754], ["O", "2i", -0.0364, 0.2168, 0.607], ["O", "2i", 0.2146, 0.427, 0.7599], ["O", "2i", 0.4743, 0.6244, 0.7326], ["O", "2i", 0.5316, 0.6747, 0.5612], ["N", "2i", 0.0366, 0.0834, 0.7431], ["Cl", "2i", 0.2326, 0.4842, 0.1477]], "relaxed_in": "r²SCAN+rVV10", "starting_structure": "a measured one from the Crystallography Open Database"}, "ground_state": {"method": "r²SCAN+rVV10", "program": "dft", "energy_above_hull_meV_per_atom": 240, "magnetic_order": "none"}, "notes_on_the_results": {"notes": ["Every transition is moved up by 0.62 eV, which makes the least direct gap 2.81 eV, as in HSE06. The band gap in HSE06 is 2.78 eV, and without phonons nothing is absorbed between the two.", "The transition across r²SCAN+rVV10's least direct gap, at the zone-boundary point k = (0.5, 0, −0.5), is forbidden or nearly so: its Kane energy 2|p|²/m is under 0.01 eV. The first transition at that point whose mean Kane energy is 1 eV or more lies 0.16 eV higher.", "Some polarisation reaches 1 per μm at 2.91 eV, and at 3.68 eV all of them do, a spread of 0.77 eV. The first polarisation lies at 39° from c and the last at 30° from a, 81° apart.", "Up to 10 eV, the mean ε₂, smoothed by 0.1 eV, has 6 peaks, of which the lowest in energy and the most prominent are 3.7 at 3.1 eV, 4.2 at 3.5 eV, 2.9 at 5.0 eV and 3.1 at 5.7 eV.", "The mean indices, the absorption, its onsets and the efficiency are from n and k averaged over the three principal polarisations, whose permittivities are the eigenvalues of the complex tensor. The electronic permittivity is the mean of those eigenvalues in the static limit, and so needn't be the mean index squared.", "Sunlight (AM1.5G) offers 3.3 mA/cm² above the band gap of 2.78 eV, of which a film 500 nm thick on a mirror, with no reflection at its front, absorbs 2.4. With only the radiative loss of a perfect absorber with that gap, a film's efficiency would be 5.5%.", "The remaining notes are on the crystal's structure and ground state.", "The crystal's relaxation moved far from the starting structure.", "Its volume ends 6% smaller than in the measured structure from which it began. The calculation leaves out thermal and zero-point expansion."]}, "run_times": {"this_property": ["HSE06 single point with band energies (74 atoms, 12 k-points, bands at 6 k-points): 53 s on 32 vCPUs (Intel Xeon).", "r²SCAN+rVV10 single point with independent-particle optics (74 atoms, 36 k-points, 298 bands, k·p interpolation between the k-points): 2.9 min on 16 vCPUs (Intel Xeon).", "r²SCAN+rVV10 single point with independent-particle optics (74 atoms, 36 k-points, 1 k-point for the optics, 95 empty bands): 96 s on 16 vCPUs (Intel Xeon).", "Together these used 1.7 vCPU-hours."]}}